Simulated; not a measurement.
{"material": "amorphous Sb₃₃Ge₁₄Se₅₃", "nominal_atomic_percent": {"Ge": 14.0, "Sb": 33.0, "Se": 53.0}, "how_its_cells_were_made": "A learned potential (a NEP) cooled 6 melts of about 100 atoms (starting temperature 1200 K) at 0.7 K/ps, under 0.3 GPa, and another, PET-MAD, annealed them. VASP, in r²SCAN+rVV10 without spin, then relaxed each glass's atoms and volume at 0 K. The melts were cooled under a load, which was chosen to bring six trial glasses near their measured densities. So fast a quench leaves more disorder than a real glass has, and the composition may really crystallise or unmix.", "cell": "Number 2 of 6. One cell's values scatter about the glass's.", "atoms_in_the_cell": {"Ge": 14, "Sb": 34, "Se": 54}, "structure": {"method": "A learned potential's quench, last relaxed in r²SCAN+rVV10 by our DFT code.", "cubic_cell_side_angstrom": 14.486, "positions_angstrom": {"Ge": [[12.02, 7.44, 0.82], [7.31, 1.92, 9.19], [13.93, 5.89, 11.89], [7.74, 8.05, 7.26], [3.92, 11.14, 7.75], [4.88, 9.01, 2.64], [5.71, 3.24, 1.62], [0.43, 0.53, 3.11], [8.6, 2.37, 0.77], [6.41, 9.3, 10.05], [13.75, 3.81, 6.26], [13.37, 13.57, 10.06], [8.57, 11.15, 11.7], [5.83, 7.74, 13.92]], "Sb": [[7.52, 4.6, 9.1], [0.75, 13.06, 6.18], [10.49, 10.89, 1.35], [1.21, 3.41, 0.62], [11.36, 4.58, 14.19], [1.48, 11.63, 2.52], [7.51, 3.94, 6.19], [2.28, 3.96, 3.33], [4.19, 0.25, 6.45], [0.37, 14.36, 13.3], [9.34, 11.79, 8.47], [8.26, 0.38, 3.79], [4.73, 5.34, 8.83], [7.98, 7.26, 4.66], [14.42, 10.14, 12.59], [13.71, 6.6, 5.31], [9.5, 11.56, 5.5], [11.22, 5.8, 9.11], [5.93, 4.41, 12.52], [0.66, 5.78, 9.39], [11.24, 1.77, 8.47], [11.33, 6.71, 11.8], [2.85, 1.24, 14.1], [14.31, 10.53, 7.49], [4.69, 0.03, 10.99], [5.36, 12.41, 3.79], [12.02, 4.14, 2.67], [9.17, 7.77, 9.55], [4.34, 10.86, 12.74], [11.32, 13.89, 13.59], [2.79, 8.03, 5.5], [1.52, 6.91, 13.36], [10.95, 9.64, 11.93], [11.22, 8.27, 4.52]], "Se": [[5.0, 13.31, 13.29], [12.54, 14.02, 7.88], [7.83, 4.17, 2.15], [0.26, 11.67, 9.94], [9.99, 8.77, 14.36], [5.09, 1.99, 8.18], [5.89, 5.64, 5.1], [10.86, 9.7, 8.85], [2.42, 14.06, 2.2], [2.13, 9.51, 8.17], [13.27, 7.29, 8.38], [7.62, 6.3, 13.05], [13.76, 1.82, 1.47], [4.91, 11.26, 10.17], [12.47, 9.29, 2.46], [3.18, 7.41, 2.88], [7.64, 12.69, 2.57], [6.85, 10.07, 13.28], [4.49, 2.39, 3.43], [3.45, 2.23, 11.74], [4.43, 4.72, 0.25], [5.73, 9.95, 4.67], [10.32, 13.95, 5.08], [9.05, 12.53, 13.77], [14.13, 5.68, 2.77], [1.88, 5.75, 6.21], [11.89, 10.71, 5.47], [4.21, 5.97, 11.29], [13.18, 3.67, 12.53], [6.35, 13.39, 6.18], [1.61, 12.05, 13.4], [7.21, 0.7, 11.19], [8.85, 0.94, 7.65], [2.77, 13.33, 8.2], [10.45, 6.31, 2.44], [12.61, 11.91, 0.25], [9.57, 5.44, 5.7], [2.55, 11.58, 4.93], [0.39, 0.73, 10.86], [11.64, 2.59, 6.07], [13.67, 13.12, 3.78], [6.49, 1.37, 0.37], [1.09, 2.12, 4.82], [5.39, 7.82, 8.09], [0.4, 8.95, 4.93], [14.2, 3.44, 8.64], [1.73, 8.58, 11.37], [6.82, 8.13, 1.67], [10.09, 1.01, 1.99], [7.19, 10.39, 7.84], [0.48, 8.77, 0.33], [11.24, 13.3, 11.06], [9.67, 2.79, 13.21], [4.07, 10.96, 1.49]]}}, "density": {"method": "The volume that VASP's r²SCAN+rVV10 gave after the learned potential's quench.", "known_error": "It was about 4% under the measured density in 32 chalcogenide glasses and films.", "g_per_cm3": 5.15}, "thermal_conductivity": {"method": "Calculated by the harmonic theory of Allen and Feldman, in r²SCAN+rVV10 without spin, by our plane-wave PAW DFT code. That relaxed the cell's atoms again at its volume, to 0.003 eV/Å, and found its force constants by perturbation theory, at 300 eV and Γ. They were interpolated to 4×4×4 wavevectors, with the long-ranged forces of the Born charges. A mode's diffusivity sums its couplings to the others by the heat flux, and we gave that sum's delta function a Gaussian's standard deviation of 0.34 meV, which is four spacings of the lower half of the modes. The modes have Bose–Einstein statistics, and the structure is frozen at every temperature. Anharmonicity, the long free paths of sound waves, any electrons' heat and a film's interfaces are left out.", "known_error": "It usually reads low, and it failed its check on changes. For about 35 chalcogenide glasses and films at room temperature, it gave a median of about 0.75 of the measured value, and 0.6 to 1.15 for eight in ten. Most bulk selenides read about 0.7, as did Ge₂Sb₂Te₅, the best-measured film, while one laboratory's films and two Te-rich glasses mostly read high. It followed the changes among bulk Ge–Ga–Se glasses, but among like tellurides it did worse than assuming none. Other temperatures are unchecked, and many such glasses soften or crystallise below 600 K.", "at_300_k_w_per_m_k": 0.161, "along_x_y_and_z_at_300_k_w_per_m_k": [0.162, 0.154, 0.166], "by_temperature_w_per_m_k": {"100 K": 0.146, "150 K": 0.155, "200 K": 0.158, "250 K": 0.16, "300 K": 0.161, "400 K": 0.162, "500 K": 0.162, "600 K": 0.163}}, "dielectric_response": {"method": "Perturbation theory in r²SCAN+rVV10 by our DFT code, on one shifted k-point, with the ions' part from the harmonic modes at Γ. One soft mode can dominate that part in a cell.", "known_error": "These weren't checked against measurements, and defect levels in a quenched cell's gap can inflate them. In 99 chalcogenide cells the electronic constant was a median 6% above that of a method in VASP, and the static one 9%. In this cell, the program warned that the k-points may be too few for this response.", "electronic_dielectric_constant": 11.9, "static_dielectric_constant": 21.9, "mean_born_charges_e": {"Ge": 2.17, "Sb": 2.29, "Se": -2.0}}, "run_times": ["r²SCAN+rVV10 relaxation, perturbation theory with a field and Allen–Feldman sums in our DFT code (102 atoms): 1,316 s on 16 vCPUs (AMD EPYC)."]}